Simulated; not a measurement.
{"formula": "V4FeNi15", "space_group": "P4/mmm", "property": "orbital make-up of the electronic states", "method": {"name": "r²SCAN, with Löwdin's projections of the states", "program": "our DFT code", "known_error": "In our tests on 61 crystals, our DFT code and VASP agreed within 0.05 eV on a centre and 1 point on a share nine times in ten, but another choice of orbitals often changes a share by 10 to 60% of itself, and typically moves a centre by 0.1 eV, or by 0.3 for an early metal's d and 0.7 for a metal's p."}, "notes": ["Our DFT code projects the states on free atoms' orbitals, made orthogonal by Löwdin's method, and our own script averages over energy, so counts and shares are approximate.", "A shell's centre is the mean energy of the middle 80% of its filled states, over all its element's atoms, and its marks are the means around their 10% and 90% points. Its count includes its share of the bonds, so a formally empty shell has one too.", "Energies are from the Fermi level, and states are counted down to −12 eV, or −17 for V 3d. A shell may have gaps between its marks, so its centre is a mean and needn't be a level. Weight in a distant band can pull a mark far out, and the centre too.", "Densities of states are of both spins, and are converged to about 5%, except beside narrow peaks and in dips. Those at the Fermi level are averaged over about 0.1 eV, so beside a steep edge they take in its tail.", "The rest of the states lies in shells that aren't named, such as most elements' outer s, or in no orbital, as between the atoms. Most metals' empty p shells aren't projected on, so their neighbours' counts and shares take in part of that weight.", "The remaining notes are on the crystal's structure and ground state.", "r²SCAN puts the magnetic metals Cr, Fe and Co too low in energy beside many of their compounds, so one that has been made can seem unstable, most of all where that element is among its competing phases.", "r²SCAN can give a metal moments that are too large, or that the real one lacks, and can choose the wrong order."], "structure": {"cell": {"a": 3.519, "c": 17.66}, "sites": [["V", "2g", 0, 0, 0.1978], ["V", "2g", 0, 0, 0.4001], ["Fe", "1a", 0, 0, 0], ["Ni", "1c", 0.5, 0.5, 0], ["Ni", "2e", 0, 0.5, 0.5], ["Ni", "2h", 0.5, 0.5, 0.2001], ["Ni", "2h", 0.5, 0.5, 0.3993], ["Ni", "4i", 0, 0.5, 0.1001], ["Ni", "4i", 0, 0.5, 0.2991]], "relaxed_in": "r²SCAN", "starting_structure": "a calculated one from the Alexandria database"}, "values": {"filled_shells": {"V 3d": {"electrons_per_atom": 3.9, "centre_eV": -2.8, "lower_mark_eV": -4.9, "upper_mark_eV": -0.4}, "Fe 3d": {"electrons_per_atom": 6.5, "centre_eV": -4.04, "lower_mark_eV": -5.7, "upper_mark_eV": -1.6}, "Ni 3d": {"electrons_per_atom": 8.8, "centre_eV": -2.5, "lower_mark_eV": -4.3, "upper_mark_eV": -1.0}}, "states_at_the_fermi_level_per_eV_per_atom": 0.86, "mean_states_per_eV_per_atom_in_ranges_from_the_fermi_level": {"−1.5 to 0 eV": 1.16, "−0.3 to 0 eV": 0.7, "0 to 0.3 eV": 0.9, "0 to 1.5 eV": 1.18}, "shares_at_the_fermi_level_percent": {"V 3d": 47, "Ni 3d": 43, "Fe 3d": 2, "the rest": 8}, "states_at_the_fermi_level_per_eV_per_atom_of_its_element": {"V 3d": 2.04, "Fe 3d": 0.27, "Ni 3d": 0.5}}, "ground_state": {"method": "r²SCAN", "program": "our DFT code", "energy_above_hull_meV_per_atom": 55, "magnetic_order": "ferromagnetic"}, "notes_on_the_results": {"notes": ["Within 1.5 eV of the Fermi level the density of states, per eV and atom and averaged over about 0.1 eV, is highest (2.24) at the lower end of that range. Within 1.5 eV of the Fermi level it is lowest (0.45) at −0.35 eV."]}, "run_times": {"this_property": ["Our DFT code, r²SCAN single point with density of states (20 atoms, 300 k-points, 1,444-point k-mesh for the density of states, spin-polarised): 77 s on 16 vCPUs (AMD EPYC)."]}}